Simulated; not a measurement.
{"series": "Cr in the voids of amorphous alloys that are about half Co", "what_changes": "the other metal", "about": "These values are gathered from the members' own records, and the series may have further members that aren't given here. A pair of members is compared in the methods that have both. The methods disagree on it if two put it in opposite orders, each by more than any stated margin, and it's otherwise too close to tell if one is within that margin. Signs are counted likewise. A percentage is null where the mean size is within the margin. Agreement between methods doesn't show that they're right.", "quantities": [{"quantity": "the mean solution energy of an extra atom that was put into a void, against its element, in eV", "methods_and_checks": ["Plane-wave PAW DFT, on paths that a learned potential proposed, in cells of 100 to 120 atoms that learned potentials quenched. The other methods are single points on them, and PBEsol's and RPBE's are scaled to their own volumes. This missed its check. In 16 scored cases in glasses of metals alone, the main method's mean barrier was on average 48% from the measured activation energy of diffusion (Hahn et al., 1987; Dörner and Mehrer, 1991; Sharma et al., 1994; Faupel et al., 2003; Rigoni et al., 2024), and too low in all, where our mark was 20%. So these single hops' barriers and rates shouldn't be taken for those of long-range diffusion. Changes between guests in one glass were off by a mean of 0.18 eV, or 65% of their measured size, and 8 of the 8 over 0.3 eV had the right sign. Ag's mean barrier in CuZr was 32% over a doubtful measurement that we had set aside beforehand. No solution energy was checked. Sites differ, so in nitrides and carbides a case's mean solution energy has a standard error of about 0.24 eV (34% of its typical size), and its mean barrier one of 0.23 eV (18%). In other hosts those are 0.16 eV (26%) and 0.18 eV (16%)."], "members": [{"member": "amorphous Co₅₀Ti₅₀"}, {"member": "amorphous Co₅₀Zr₅₀"}, {"member": "amorphous Co₅₀Ta₅₀"}, {"member": "amorphous Co₅₅W₄₅"}]}, {"quantity": "the mean barrier of the lowest single hop that was found from where it came to rest, in eV", "methods_and_checks": ["Plane-wave PAW DFT, on paths that a learned potential proposed, in cells of 100 to 120 atoms that learned potentials quenched. The other methods are single points on them, and PBEsol's and RPBE's are scaled to their own volumes. This missed its check. In 16 scored cases in glasses of metals alone, the main method's mean barrier was on average 48% from the measured activation energy of diffusion (Hahn et al., 1987; Dörner and Mehrer, 1991; Sharma et al., 1994; Faupel et al., 2003; Rigoni et al., 2024), and too low in all, where our mark was 20%. So these single hops' barriers and rates shouldn't be taken for those of long-range diffusion. Changes between guests in one glass were off by a mean of 0.18 eV, or 65% of their measured size, and 8 of the 8 over 0.3 eV had the right sign. Ag's mean barrier in CuZr was 32% over a doubtful measurement that we had set aside beforehand. No solution energy was checked. Sites differ, so in nitrides and carbides a case's mean solution energy has a standard error of about 0.24 eV (34% of its typical size), and its mean barrier one of 0.23 eV (18%). In other hosts those are 0.16 eV (26%) and 0.18 eV (16%)."], "members": [{"member": "amorphous Co₅₀Ti₅₀"}, {"member": "amorphous Co₅₀Zr₅₀"}, {"member": "amorphous Co₅₀Ta₅₀"}, {"member": "amorphous Co₅₅W₄₅"}]}, {"quantity": "the mean energy at that hop's top, against the guest's element, in eV", "methods_and_checks": ["Plane-wave PAW DFT, on paths that a learned potential proposed, in cells of 100 to 120 atoms that learned potentials quenched. The other methods are single points on them, and PBEsol's and RPBE's are scaled to their own volumes. This missed its check. In 16 scored cases in glasses of metals alone, the main method's mean barrier was on average 48% from the measured activation energy of diffusion (Hahn et al., 1987; Dörner and Mehrer, 1991; Sharma et al., 1994; Faupel et al., 2003; Rigoni et al., 2024), and too low in all, where our mark was 20%. So these single hops' barriers and rates shouldn't be taken for those of long-range diffusion. Changes between guests in one glass were off by a mean of 0.18 eV, or 65% of their measured size, and 8 of the 8 over 0.3 eV had the right sign. Ag's mean barrier in CuZr was 32% over a doubtful measurement that we had set aside beforehand. No solution energy was checked. Sites differ, so in nitrides and carbides a case's mean solution energy has a standard error of about 0.24 eV (34% of its typical size), and its mean barrier one of 0.23 eV (18%). In other hosts those are 0.16 eV (26%) and 0.18 eV (16%)."], "members": [{"member": "amorphous Co₅₀Ti₅₀"}, {"member": "amorphous Co₅₀Zr₅₀"}, {"member": "amorphous Co₅₀Ta₅₀"}, {"member": "amorphous Co₅₅W₄₅"}]}]}